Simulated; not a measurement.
{"formula": "RbAuSeS2", "space_group": "C2/c", "property": "relaxed structure and formation energy", "method": {"name": "r²SCAN+rVV10", "program": "dft"}, "notes": ["The values with spin–orbit coupling rest on a further run, with no atom moved. All the others leave it out.", "The hull is built from a list of measured and predicted phases of these elements, in the same method. Most of those were relaxed by a learned potential and then loosely by DFT, which in a few left the potential's cell as it was.", "In our tests the cohesive energies of 22 transition metals missed by 0.4 eV per atom on average, and a compound carries its elements' errors in proportion.", "The formation energy is relative to bcc Rb, fcc Au, trigonal Se and orthorhombic S₈.", "Our list of phases has no other structure of this formula, so none was compared.", "The gap in r²SCAN+rVV10 is typically 20 to 30% too narrow, by our tests."], "values": {"formation_energy_eV_per_atom": -0.528, "energy_above_hull_meV_per_atom": 32, "cohesive_energy_eV_per_atom": 3.23, "band_gap_eV": 1.72, "gap_is_direct": false, "least_direct_gap_eV": 1.9, "density_g_per_cm3": 5.14, "volume_Å3_per_atom": 27.47, "magnetic_order": "none", "formation_energy_with_spin_orbit_eV_per_atom": -0.522, "band_gap_with_spin_orbit_eV": 1.71, "least_direct_gap_with_spin_orbit_eV": 1.87, "dimensions_of_bonding": 3, "is_polar": false, "nearest_neighbours_Å": {"Se–S": 2.26, "Au–S": 2.3, "Rb–S": 3.27}, "neighbours": {"Rb": "4 S (2 at 3.27 and 2 at 3.38 Å), 1 Au at 3.45 Å and 4 Se (2 at 3.68 and 2 at 3.74 Å) [2 more S at 4.04 Å]", "Au": "4 S (2 at 2.30 and 2 at 3.15 Å, the nearest two 174° apart) [AuS₄, with angles of 84, 99, 100 and 174°]", "Se": "2 S at 2.26 Å (104° apart) and 4 Rb (2 at 3.68 and 2 at 3.74 Å)", "S": "1 Se at 2.26 Å, 2 Au at 2.30 and 3.15 Å and 2 Rb at 3.27 and 3.38 Å"}, "lowest_mixture_of_other_formulas": [{"formula": "RbAuS5", "space_group": "Ibam", "share_of_atoms": 0.467, "formation_energy_eV_per_atom": -0.408, "structure_is_by_analogy": true}, {"formula": "RbAuSe2", "space_group": "P4/mbm", "share_of_atoms": 0.4, "formation_energy_eV_per_atom": -0.691, "structure_is_by_analogy": true}, {"formula": "RbAuS2", "space_group": "P4/mbm", "share_of_atoms": 0.133, "formation_energy_eV_per_atom": -0.698, "structure_is_from": "OQMD"}], "energy_above_that_mixture_meV_per_atom": 32}, "structure": {"cell": {"a": 6.395, "b": 12.402, "c": 7.223, "beta": 106.45}, "sites": [["Rb", "4e", 0, 0.144, 0.25], ["Au", "4e", 0, 0.4225, 0.25], ["Se", "4e", 0, 0.8006, 0.25], ["S", "8f", 0.2431, 0.4121, 0.07]], "relaxed_in": "r²SCAN+rVV10", "before_relaxation": {"source": "a calculated one, made by putting other elements into a structure from the Materials Project or the Crystallography Open Database and relaxing it with the learned potential PET-OMat", "space_group": "C2/c", "cell": {"a": 6.546, "b": 13.566, "c": 7.345, "beta": 107.42}, "sites": [["Rb", "4e", 0, 0.1294, 0.25], ["Au", "4e", 0, 0.4073, 0.25], ["Se", "4e", 0, 0.8029, 0.25], ["S", "8f", 0.2397, 0.4045, 0.076]]}}, "notes_on_the_results": {"notes": ["DFT reaches this structure both by itself and after a learned potential has taken the relaxation's first steps. No distortion of lower symmetry was looked for, except any that an order of spins or orbitals brings, so the crystal may be unstable against one.", "Through its 4 S, Au shares edges with 2 Au. That count leaves out Rb and Se.", "No moments survive from a start with parallel spins.", "The band gap is indirect, from a point near k = (0.33, 1, 0.08) to the zone-boundary point k = (0, 1, 0). The least direct gap lies at a point near k = (0.37, 1, −0.38). Here k is in the reciprocal axes of the conventional cell."], "on_the_method": {"known_error": "On compounds with a large volume per atom in our tests, it missed measured formation enthalpies by 0.06 eV per atom and volumes by 1.7% on average. Its competing phases and elements may have used any of our builds. Put on one zero, their energies agreed within 0.13 meV per atom in nine of ten, but about one magnetic run in fifty ended in another state."}}, "run_times": {"relaxation_and_ground_state": ["The learned potential PET-MAD, first guess at the structure, which DFT may not use (10 atoms): 12 s on 4 vCPUs (AMD EPYC).", "r²SCAN+rVV10 single point, 3 runs (10 atoms): from 6 s (3×3×3 k-mesh) to 12 s (40 k-points, spin-polarised) on 4 vCPUs, summing to 29 s.", "r²SCAN+rVV10 single point (10 atoms, 180 k-points): 6 s on 16 vCPUs (AMD EPYC).", "r²SCAN+rVV10 relaxation (10 atoms, 40 k-points, 8 steps): 8 s on 16 vCPUs (Intel Xeon).", "r²SCAN+rVV10 relaxation, 2 runs (10 atoms, 3×3×3 k-mesh): 7 s (2 steps) and 14 s (6 steps) on 4 vCPUs (Intel Xeon).", "r²SCAN+rVV10 single point with band energies (10 atoms, 36 k-points, bands at 93 k-points): 6 s on 16 vCPUs (AMD EPYC).", "r²SCAN+rVV10 single point with band energies, 2 runs (10 atoms, 36 k-points): 10 s (bands at 15 k-points) and 15 s (bands at 28 k-points) on 4 vCPUs (Intel Xeon).", "r²SCAN+rVV10+SOC single point with band energies (10 atoms, 3×3×3 k-mesh, bands at 14 k-points): 9 s on 16 vCPUs (Intel Xeon).", "Together these used 14 vCPU-minutes."]}}